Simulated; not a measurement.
{"series": "Al in place of Ni at the grain boundaries of NiAl (CsCl type)", "what_changes": "the boundary", "about": "These values are gathered from the members' own records, and the series may have further members that aren't given here. A pair of members is compared in the methods that have both. The methods disagree on it if two put it in opposite orders, each by more than any stated margin, and it's otherwise too close to tell if one is within that margin. Signs are counted likewise. A percentage is null where the mean size is within the margin. Agreement between methods doesn't show that they're right.", "quantities": [{"quantity": "segregation energy, in eV: the guest's lowest form at the boundary less its lowest in the bulk, so negative where it's bound", "methods_and_checks": ["r²SCAN relaxations, from a learned potential's search, with the other methods as single points on those structures, scaled to their own lattices. They're at 0 K, with one guest in a small periodic cell. A guest is kept to its named sort of site, in the bulk too, though it may prefer another. In our tests on 6 cases in conducting compounds, twice the area moved the lowest segregation energy by 0.03 eV on average (3% of the mean size, and at most 0.05 eV), and the change in the work of separation by 0.02 eV on average (2% of the mean size, and at most 0.03 eV). Harder searches on other potentials found a form over 0.05 eV lower, in the bulk or at the boundary, in 1 of 20 random cases, and on the faces in 1 of 20. The wider cells were of NiAl, RuAl and TiN, the searches were in those, ZrN and TaN, and neither had a silicide or an antisite. Too few measurements could be compared to pass or fail our segregation energies in conducting compounds. Against the only one, a loosely measured free energy in NiAl, r²SCAN bound the guest too strongly, by 438% of the measured size."], "members": [{"member": "Σ3 (112)[1-10] symmetric tilt boundary", "r²SCAN": -0.5, "PBEsol": -0.5, "RPBE": -0.45}, {"member": "Σ3 (111)[1-10] symmetric tilt boundary", "r²SCAN": -0.7, "PBEsol": -0.71, "RPBE": -0.69}, {"member": "Σ7 (321)[-111] symmetric tilt boundary", "r²SCAN": -0.89, "PBEsol": -0.94, "RPBE": -0.85}, {"member": "Σ5 (210)[001] symmetric tilt boundary", "r²SCAN": -1.1, "PBEsol": -1.07, "RPBE": -1.0}, {"member": "Σ9 (221)[1-10] symmetric tilt boundary", "r²SCAN": -1.22, "PBEsol": -1.19, "RPBE": -1.12}, {"member": "Σ5 (310)[001] symmetric tilt boundary", "r²SCAN": -0.93, "PBEsol": -1.0, "RPBE": -0.88}], "agreement": {"margin": 0.05, "all methods": {"on_each_member's_sign": {"agree": 6, "disagree": 0}, "on_each_pair's_order": {"agree": 14, "disagree": 0, "too_close_to_tell": 1}}, "PBEsol against r²SCAN": {"on_each_member's_sign": {"agree": 6, "disagree": 0}, "on_each_pair's_order": {"agree": 14, "disagree": 0, "too_close_to_tell": 1}, "mean_difference": -0.0117, "mean_absolute_difference_as_percent_of_the_mean_size": 3.6, "mean_absolute_difference_in_changes_between_members_as_percent_of_their_mean_size": 15.5}, "RPBE against r²SCAN": {"on_each_member's_sign": {"agree": 6, "disagree": 0}, "on_each_pair's_order": {"agree": 14, "disagree": 0, "too_close_to_tell": 1}, "mean_difference": 0.0583, "mean_absolute_difference_as_percent_of_the_mean_size": 6.6, "mean_absolute_difference_in_changes_between_members_as_percent_of_their_mean_size": 13.0}}}, {"quantity": "change in the ideal work of separation, in eV for each guest, when the boundary is parted into two free faces, with the guest in its lowest form on or just under either face", "methods_and_checks": ["r²SCAN relaxations, from a learned potential's search, with the other methods as single points on those structures, scaled to their own lattices. They're at 0 K, with one guest in a small periodic cell. A guest is kept to its named sort of site, in the bulk too, though it may prefer another. In our tests on 6 cases in conducting compounds, twice the area moved the lowest segregation energy by 0.03 eV on average (3% of the mean size, and at most 0.05 eV), and the change in the work of separation by 0.02 eV on average (2% of the mean size, and at most 0.03 eV). Harder searches on other potentials found a form over 0.05 eV lower, in the bulk or at the boundary, in 1 of 20 random cases, and on the faces in 1 of 20. The wider cells were of NiAl, RuAl and TiN, the searches were in those, ZrN and TaN, and neither had a silicide or an antisite. Too few measurements could be compared to pass or fail our changes to cohesion in conducting compounds. r²SCAN had the right sign for 0 of 2 guests that mechanical tests find to strengthen NiAl's boundaries, or for 2 of 2 with the guest left where the cut finds it. No other compound was checked."], "members": [{"member": "Σ3 (112)[1-10] symmetric tilt boundary", "r²SCAN": -1.27, "PBEsol": -1.31, "RPBE": -0.95}, {"member": "Σ3 (111)[1-10] symmetric tilt boundary", "note": "So its faces are metastable, and the value of a guest that disturbs them is unsure by up to about 0.7 eV.", "r²SCAN": -1.45, "PBEsol": -1.48, "RPBE": -1.11}, {"member": "Σ7 (321)[-111] symmetric tilt boundary", "r²SCAN": -0.53, "PBEsol": -0.49, "RPBE": -0.38}, {"member": "Σ5 (210)[001] symmetric tilt boundary", "note": "In r²SCAN, on the faces, the cell without the guest is magnetic, which may be an artefact.", "r²SCAN": -1.06, "PBEsol": -1.12, "RPBE": -0.84}, {"member": "Σ9 (221)[1-10] symmetric tilt boundary"}, {"member": "Σ5 (310)[001] symmetric tilt boundary", "note": "In r²SCAN, on the faces, the cell without the guest is magnetic, which may be an artefact.", "r²SCAN": -1.21, "PBEsol": -1.17, "RPBE": -0.95}]}]}